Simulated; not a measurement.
{"formula": "Nd3Si2S8I", "space_group": "C2/c", "property": "refractive index and optical absorption", "method": {"name": "r²SCAN by independent particles, moved to HSE06's gap, without excitons, local fields, phonons or spin–orbit coupling", "program": "our DFT code"}, "notes": ["If p, d or f levels of I form a band edge, spin–orbit coupling mixes them, which can brighten a weak or forbidden transition, though not one that parity forbids, and can shrink the spread between polarisations. The 4f electrons of Nd are held in the core, so every transition from or to them is missing, and the real crystal can absorb light below these onsets.", "The onsets share the error of HSE06's gap. In our tests on six semiconductors with 4f electrons in the core, HSE06's gap was narrower than the measured one, mostly an edge of absorption, by 0.35 eV on average and by up to 0.6.", "The remaining notes are on the crystal's structure and ground state.", "Nd is calculated as trivalent, with its 4f electrons held in the core, so their moment and levels are left out. Its PAW file is pslibrary's, regenerated with an added f projector that was set by agreement with VASP.", "The gap in r²SCAN is usually too narrow, but the 4f levels that are left out, above all Pr's and Tb's, can really lie inside a wide gap, and make the real one narrower still.", "The ground state's values with spin–orbit coupling are our DFT code's without it, plus the changes that VASP finds in r²SCAN, since our DFT code can't add it with our PAW files that hold 4f electrons in the core."], "caution": "Some of these results are doubtful; see the notes after them.", "values": {"refractive_index_at_long_wavelengths": 2.42, "electronic_permittivity": 5.85, "refractive_index_at_589_nm": 2.54, "refractive_index_at_589_nm_by_polarisation": {"at 24° from c": 2.53, "along b": 2.53, "at 16° from a": 2.55}, "birefringence_at_long_wavelengths": 0.017, "birefringence_at_589_nm": 0.022, "abbe_number": 16, "onset_of_direct_absorption_at_1_per_μm_eV": 3.75, "onset_above_band_gap_eV": 0.24, "onset_of_direct_absorption_at_10_per_μm_eV": 4.07, "direct_absorption_at_589_nm_per_μm": 0, "efficiency_of_an_ideal_solar_cell_0.5_μm_thick_by_direct_absorption_percent": 0.5}, "structure": {"cell": {"a": 15.977, "b": 7.849, "c": 10.867, "beta": 97.9}, "sites": [["Nd", "4e", 0, 0.098, 0.25], ["Nd", "8f", 0.1986, 0.6227, 0.1818], ["Si", "8f", 0.1598, 0.0368, 0.0293], ["S", "8f", 0.0685, 0.1542, 0.5432], ["S", "8f", 0.1452, 0.2448, 0.1471], ["S", "8f", 0.1494, 0.099, 0.8387], ["S", "8f", 0.2184, 0.431, 0.4148], ["I", "4e", 0, 0.5134, 0.25]], "relaxed_in": "r²SCAN", "starting_structure": "a measured one from the Crystallography Open Database"}, "ground_state": {"method": "r²SCAN", "program": "our DFT code", "energy_above_hull_meV_per_atom": 0, "magnetic_order_without_4f_moments": "none"}, "notes_on_the_results": {"notes": ["Every transition is moved up by 0.54 eV, which makes the least direct gap 3.52 eV, as in HSE06. That is also its band gap, to within 0.02 eV.", "The transition across r²SCAN's least direct gap, at Γ, is forbidden or nearly so: its Kane energy 2|p|²/m is under 0.01 eV. The first transition at that point whose mean Kane energy is 1 eV or more lies 0.69 eV higher.", "Some polarisation reaches 1 per μm at 3.70 eV, and at 3.81 eV all of them do, a spread of 0.12 eV. The first polarisation lies nearly perpendicular to the bc plane and the last at 8° from c, 89° apart.", "Up to 11 eV, the mean ε₂, smoothed, has a peak of 9.3 at 5.5 eV.", "Spin–orbit coupling, which is left out, narrows the least direct gap by an estimated 0.08 eV, and may move the onsets by as much."], "on_the_method": {"known_error": "We have no test with 4f electrons held in the core, and in our tests on 54 other crystals with direct gaps over 1.2 eV, it missed the refractive index measured below the gap by 3% on average."}}, "run_times": {"this_property": ["Our DFT code, HSE06 single point with band energies (28 atoms, 18 k-points, bands at 7 k-points): 6.7 min on 32 vCPUs (AMD EPYC).", "Our DFT code, r²SCAN single point with independent-particle optics, 2 runs (28 atoms, 30 k-points): 22 s (1 k-point for the optics, 85 empty bands) and 6.8 min (154 empty bands) on 16 vCPUs (AMD EPYC).", "Together these used 5.5 vCPU-hours."]}}